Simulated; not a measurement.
{"material": "Pd(001) on Pt-ended PtCoO₂(0001) (delafossite structure)", "family": "metal films on metallic oxides", "design": {"metal": "Pd(001)", "substrate": "PtCoO2(0001):Pt"}, "interface": "Pd(001) on Pt-ended PtCoO₂(0001) (delafossite structure)", "metal_structure": "fcc", "model": "A clean film on a clean face, at 0 K. It is strained to a common cell with at least six of its atoms to a layer, and never to a smaller one or a multiple of that, even where the two lattices match, so it usually meets the face at many different sites. The work of adhesion is the work to part them, or twice the metal's surface energy if that is less. The contact angle follows from it by the Young–Dupré equation.", "method": "r²SCAN+rVV10 with PAW at 450 eV, in the DFT code. The learned potential PET-MAD searched for the face's reconstruction and the film's placing, and DFT relaxed the lowest that it found, with the ceramic's lower half held and the film's outer layers rigid. There is no dipole correction. Each material's crystal and surface energy, and an insulator's band edges, were calculated once beforehand, and aren't among this design's timed runs.", "check_against_measurements": {"summary": "No measurement of wetting was found for these crystals, so the values are unchecked. On insulating oxides and halides, the same method's changes were 0.73 J/m² off, against 0.84 for predicting none.", "properties": {}}, "warnings": ["This face's ending names its highest atoms, or an ionic crystal's highest cation, which needn't make up its whole outer plane."], "caution": "Some of these results are doubtful; see the notes after them.", "work_of_adhesion_J_per_m2": 4.2, "work_to_part_J_per_m2": 4.73, "work_to_part_before_sides_relax_J_per_m2": 4.77, "work_to_part_by_PET_MAD_J_per_m2": 3.99, "given_back_as_sides_relax_J_per_m2": {"film": 0.02, "ceramic": 0.02}, "contact_angle_degrees": 0, "metal_surface_energy_J_per_m2": 2.1, "ceramic_surface_energy_mean_of_both_faces_J_per_m2": 2.87, "first_layer_above_highest_ceramic_atom_angstrom": 2.24, "first_layer_to_nearest_ceramic_atom": {"Pd–Pt": {"least_angstrom": 2.48, "mean_angstrom": 2.57, "film_atoms": 11, "film_atoms_near_the_least": 11, "near_means_within_angstrom": 0.35}, "Pd–O": {"least_angstrom": 4.52, "mean_angstrom": 4.54, "film_atoms": 11, "film_atoms_near_the_least": 11, "near_means_within_angstrom": 0.35}, "Pd–Co": {"least_angstrom": 5.29, "mean_angstrom": 5.46, "film_atoms": 11, "film_atoms_near_the_least": 10, "near_means_within_angstrom": 0.35}}, "in_the_top_angstrom_of_a_cell_of_the_bare_face": "1 Pt", "area_angstrom2": 82.1, "film_principal_strains": [0.0216, -0.0348], "angle_as_laid_between_film_shortest_in_plane_bond_and_face_shortest_repeat_degrees": 13.9, "k_mesh": [3, 3, 1], "crystals": ["PtCoO₂ is indexed in R-3m, with a = 2.811 Å, c = 17.763 Å, as DFT relaxed it. It started from the Materials Project's entry mp-19210, which PET-MAD relaxed first."], "structure_relaxed_by_PET_MAD": {"cell_angstrom": [[-4.217, 7.304, 0.0], [-7.028, -7.304, 0.0], [0.0, 0.0, 29.163]], "elements": ["Pt", "Pt", "Pt", "Pt", "Pt", "Pt", "Pt", "Pt", "Pt", "Pt", "Pt", "Pt", "O", "O", "O", "O", "O", "O", "O", "O", "O", "O", "O", "O", "Co", "Co", "Co", "Co", "Co", "Co", "Co", "Co", "Co", "Co", "Co", "Co", "O", "O", "O", "O", "O", "O", "O", "O", "O", "O", "O", "O", "Pt", "Pt", "Pt", "Pt", "Pt", "Pt", "Pt", "Pt", "Pt", "Pt", "Pt", "Pt", "O", "O", "O", "O", "O", "O", "O", "O", "O", "O", "O", "O", "Co", "Co", "Co", "Co", "Co", "Co", "Co", "Co", "Co", "Co", "Co", "Co", "O", "O", "O", "O", "O", "O", "O", "O", "O", "O", "O", "O", "Pd", "Pd", "Pd", "Pd", "Pd", "Pd", "Pd", "Pd", "Pd", "Pd", "Pd", "Pd", "Pd", "Pd", "Pd", "Pd", "Pd", "Pd", "Pd", "Pd", "Pd", "Pd", "Pd", "Pd", "Pd", "Pd", "Pd", "Pd", "Pd", "Pd", "Pd", "Pd", "Pd", "Pd", "Pd", "Pd", "Pd", "Pd", "Pd", "Pd", "Pd", "Pd", "Pd", "Pd"], "positions_angstrom": [[-7.008, -0.809, 15.383], [-5.632, 1.609, 15.394], [-4.25, 4.059, 15.375], [-5.632, -3.237, 15.418], [-4.2, -0.824, 15.367], [-2.851, 1.618, 15.411], [-8.466, -3.255, 15.421], [-8.418, 1.61, 15.451], [-7.034, 4.058, 15.375], [-1.41, -0.811, 15.373], [-7.028, -5.676, 15.491], [-9.834, -0.831, 15.396], [-7.036, -0.794, 13.303], [-5.63, 1.63, 13.301], [-4.203, 4.049, 13.293], [-5.611, -3.224, 13.319], [-4.225, -0.805, 13.291], [-2.814, 1.607, 13.31], [-8.419, -3.249, 13.318], [-8.444, 1.64, 13.323], [-7.017, 4.071, 13.295], [-1.41, -0.825, 13.296], [-7.032, -5.689, 13.334], [-9.845, -0.818, 13.312], [-8.442, 0.01, 12.36], [-7.035, 2.441, 12.354], [-5.615, 4.866, 12.339], [-7.026, -2.428, 12.359], [-5.63, 0.007, 12.346], [-4.214, 2.43, 12.348], [-9.831, -2.438, 12.352], [-5.629, -4.863, 12.372], [-4.216, -2.429, 12.346], [-2.812, -0.004, 12.345], [-8.43, -4.874, 12.367], [-11.247, -0.0, 12.36], [-8.43, -1.615, 11.389], [-7.04, 0.819, 11.387], [-5.62, 3.241, 11.381], [-7.029, -4.053, 11.395], [-5.625, -1.617, 11.384], [-4.218, 0.81, 11.381], [-2.803, 3.242, 11.387], [-9.846, 0.821, 11.394], [-4.224, -4.055, 11.388], [-2.806, -1.624, 11.378], [-1.402, 0.812, 11.389], [-4.206, 5.682, 11.383], [-8.434, -1.623, 9.377], [-7.028, 0.812, 9.377], [-5.623, 3.246, 9.377], [-7.028, -4.058, 9.377], [-5.623, -1.623, 9.377], [-4.217, 0.812, 9.377], [-2.811, 3.246, 9.377], [-9.84, 0.812, 9.377], [-4.217, -4.058, 9.377], [-2.811, -1.623, 9.377], [-1.406, 0.812, 9.377], [-4.217, 5.681, 9.377], [-8.431, -1.626, 7.394], [-7.025, 0.808, 7.394], [-5.619, 3.243, 7.394], [-7.025, -4.061, 7.394], [-5.619, -1.626, 7.394], [-4.214, 0.808, 7.394], [-2.808, 3.243, 7.394], [-9.836, 0.808, 7.394], [-4.214, -4.061, 7.394], [-2.808, -1.626, 7.394], [-1.402, 0.808, 7.394], [-4.214, 5.678, 7.394], [-7.024, -0.816, 6.388], [-5.619, 1.619, 6.388], [-4.213, 4.054, 6.388], [-5.619, -3.25, 6.388], [-4.213, -0.816, 6.388], [-2.807, 1.619, 6.388], [-8.43, -3.25, 6.388], [-8.43, 1.619, 6.388], [-7.024, 4.054, 6.388], [-1.402, -0.816, 6.388], [-7.024, -5.685, 6.388], [-9.836, -0.816, 6.388], [-8.43, -0.004, 5.5], [-7.024, 2.431, 5.5], [-5.619, 4.865, 5.5], [-7.024, -2.439, 5.5], [-5.619, -0.004, 5.5], [-4.213, 2.431, 5.5], [-9.836, -2.439, 5.5], [-5.619, -4.874, 5.5], [-4.213, -2.439, 5.5], [-2.807, -0.004, 5.5], [-8.43, -4.874, 5.5], [-11.241, -0.004, 5.5], [-10.308, 3.006, 17.731], [-5.924, 9.716, 17.67], [-5.441, 7.063, 17.809], [-8.101, 6.336, 17.836], [-10.785, 5.627, 17.73], [-13.568, 5.06, 17.673], [-8.581, 9.025, 17.681], [-11.266, 8.308, 17.657], [-9.775, 0.416, 17.688], [-9.248, 11.696, 17.751], [-7.676, 3.663, 17.781], [-8.691, 2.008, 19.728], [-11.379, 1.392, 19.739], [-3.828, 6.033, 19.726], [-6.528, 5.352, 19.772], [-9.243, 4.671, 19.756], [-11.936, 4.032, 19.709], [-7.049, 8.046, 19.74], [-9.74, 7.349, 19.721], [-12.404, 6.681, 19.692], [-7.563, 10.682, 19.7], [-10.229, 9.984, 19.713], [-10.306, 3.032, 21.717], [-5.961, 9.672, 21.717], [-5.45, 7.016, 21.717], [-8.133, 6.352, 21.717], [-10.817, 5.688, 21.717], [-13.5, 5.024, 21.717], [-8.644, 9.008, 21.717], [-11.328, 8.344, 21.717], [-9.795, 0.376, 21.717], [-9.156, 11.664, 21.717], [-7.622, 3.696, 21.717], [-8.708, 2.036, 23.663], [-11.392, 1.372, 23.663], [-3.852, 6.02, 23.663], [-6.536, 5.356, 23.663], [-9.22, 4.692, 23.663], [-11.903, 4.028, 23.663], [-7.047, 8.012, 23.663], [-9.731, 7.348, 23.663], [-12.414, 6.684, 23.663], [-7.558, 10.668, 23.663], [-10.242, 10.004, 23.663]]}, "structure_relaxed_by_DFT": {"cell_angstrom": [[-4.217, 7.304, 0.0], [-7.028, -7.304, 0.0], [0.0, 0.0, 29.163]], "elements": ["Pt", "Pt", "Pt", "Pt", "Pt", "Pt", "Pt", "Pt", "Pt", "Pt", "Pt", "Pt", "O", "O", "O", "O", "O", "O", "O", "O", "O", "O", "O", "O", "Co", "Co", "Co", "Co", "Co", "Co", "Co", "Co", "Co", "Co", "Co", "Co", "O", "O", "O", "O", "O", "O", "O", "O", "O", "O", "O", "O", "Pt", "Pt", "Pt", "Pt", "Pt", "Pt", "Pt", "Pt", "Pt", "Pt", "Pt", "Pt", "O", "O", "O", "O", "O", "O", "O", "O", "O", "O", "O", "O", "Co", "Co", "Co", "Co", "Co", "Co", "Co", "Co", "Co", "Co", "Co", "Co", "O", "O", "O", "O", "O", "O", "O", "O", "O", "O", "O", "O", "Pd", "Pd", "Pd", "Pd", "Pd", "Pd", "Pd", "Pd", "Pd", "Pd", "Pd", "Pd", "Pd", "Pd", "Pd", "Pd", "Pd", "Pd", "Pd", "Pd", "Pd", "Pd", "Pd", "Pd", "Pd", "Pd", "Pd", "Pd", "Pd", "Pd", "Pd", "Pd", "Pd", "Pd", "Pd", "Pd", "Pd", "Pd", "Pd", "Pd", "Pd", "Pd", "Pd", "Pd"], "positions_angstrom": [[-7.015, -0.816, 15.369], [-5.632, 1.614, 15.387], [-4.241, 4.063, 15.36], [-5.639, -3.242, 15.401], [-4.209, -0.827, 15.346], [-2.859, 1.62, 15.401], [-8.465, -3.255, 15.4], [-8.413, 1.602, 15.424], [-7.03, 4.064, 15.362], [-1.414, -0.816, 15.357], [-7.026, -5.694, 15.472], [-9.83, -0.844, 15.385], [-7.038, -0.798, 13.303], [-5.634, 1.625, 13.307], [-4.208, 4.05, 13.294], [-5.618, -3.228, 13.322], [-4.226, -0.808, 13.286], [-2.818, 1.608, 13.318], [-8.424, -3.251, 13.321], [-8.449, 1.635, 13.334], [-7.022, 4.067, 13.294], [-1.412, -0.824, 13.295], [-7.034, -5.688, 13.351], [-9.846, -0.819, 13.314], [-8.443, 0.007, 12.358], [-7.037, 2.439, 12.354], [-5.62, 4.867, 12.338], [-7.03, -2.432, 12.356], [-5.632, 0.005, 12.344], [-4.218, 2.431, 12.348], [-9.836, -2.439, 12.349], [-5.631, -4.866, 12.371], [-4.22, -2.432, 12.344], [-2.814, -0.002, 12.344], [-8.433, -4.874, 12.366], [-11.248, 0.0, 12.36], [-8.434, -1.618, 11.382], [-7.042, 0.818, 11.382], [-5.626, 3.24, 11.376], [-7.032, -4.058, 11.389], [-5.63, -1.621, 11.377], [-4.221, 0.811, 11.377], [-2.806, 3.24, 11.382], [-9.848, 0.82, 11.39], [-4.228, -4.06, 11.383], [-2.812, -1.624, 11.372], [-1.403, 0.813, 11.384], [-4.21, 5.683, 11.377], [-8.434, -1.623, 9.377], [-7.028, 0.812, 9.377], [-5.623, 3.246, 9.377], [-7.028, -4.058, 9.377], [-5.623, -1.623, 9.377], [-4.217, 0.812, 9.377], [-2.811, 3.246, 9.377], [-9.84, 0.812, 9.377], [-4.217, -4.058, 9.377], [-2.811, -1.623, 9.377], [-1.406, 0.812, 9.377], [-4.217, 5.681, 9.377], [-8.431, -1.626, 7.394], [-7.025, 0.808, 7.394], [-5.619, 3.243, 7.394], [-7.025, -4.061, 7.394], [-5.619, -1.626, 7.394], [-4.214, 0.808, 7.394], [-2.808, 3.243, 7.394], [-9.836, 0.808, 7.394], [-4.214, -4.061, 7.394], [-2.808, -1.626, 7.394], [-1.402, 0.808, 7.394], [-4.214, 5.678, 7.394], [-7.024, -0.816, 6.388], [-5.619, 1.619, 6.388], [-4.213, 4.054, 6.388], [-5.619, -3.25, 6.388], [-4.213, -0.816, 6.388], [-2.807, 1.619, 6.388], [-8.43, -3.25, 6.388], [-8.43, 1.619, 6.388], [-7.024, 4.054, 6.388], [-1.402, -0.816, 6.388], [-7.024, -5.685, 6.388], [-9.836, -0.816, 6.388], [-8.43, -0.004, 5.5], [-7.024, 2.431, 5.5], [-5.619, 4.865, 5.5], [-7.024, -2.439, 5.5], [-5.619, -0.004, 5.5], [-4.213, 2.431, 5.5], [-9.836, -2.439, 5.5], [-5.619, -4.874, 5.5], [-4.213, -2.439, 5.5], [-2.807, -0.004, 5.5], [-8.43, -4.874, 5.5], [-11.241, -0.004, 5.5], [-10.28, 3.027, 17.728], [-5.894, 9.686, 17.652], [-5.461, 7.039, 17.786], [-8.12, 6.346, 17.803], [-10.783, 5.656, 17.716], [-13.519, 5.046, 17.664], [-8.588, 9.012, 17.673], [-11.314, 8.343, 17.644], [-9.825, 0.414, 17.67], [-9.198, 11.682, 17.739], [-7.647, 3.692, 17.768], [-8.683, 2.017, 19.692], [-11.38, 1.389, 19.701], [-3.82, 6.025, 19.685], [-6.523, 5.352, 19.722], [-9.241, 4.684, 19.72], [-11.928, 4.039, 19.674], [-7.056, 8.045, 19.708], [-9.753, 7.359, 19.679], [-12.411, 6.689, 19.647], [-7.544, 10.679, 19.657], [-10.216, 9.987, 19.679], [-10.302, 3.035, 21.659], [-5.958, 9.675, 21.659], [-5.446, 7.019, 21.659], [-8.13, 6.355, 21.659], [-10.814, 5.691, 21.659], [-13.497, 5.027, 21.659], [-8.641, 9.011, 21.659], [-11.325, 8.347, 21.659], [-9.791, 0.379, 21.659], [-9.152, 11.667, 21.659], [-7.619, 3.699, 21.659], [-8.705, 2.039, 23.605], [-11.389, 1.375, 23.605], [-3.849, 6.023, 23.605], [-6.533, 5.359, 23.605], [-9.216, 4.695, 23.605], [-11.9, 4.031, 23.605], [-7.044, 8.015, 23.605], [-9.727, 7.351, 23.605], [-12.411, 6.687, 23.605], [-7.555, 10.671, 23.605], [-10.238, 10.007, 23.605]]}, "work_of_adhesion_is_capped": "The calculated work to part is larger than the metal's own work of cohesion, so the work of adhesion is the latter. The work to part is the interface's, and a margin of under about 0.1 J/m² doesn't settle which would break first.", "notes_on_the_results": {"known_limit": "There is no Hubbard U, and no spin unless the metal is a magnet, so the oxide's metal ions at the cut face may be poorly described. "}, "run_times": ["search of a film's placings with PET-MAD (140 atoms): 81 s on 16 vCPUs (AMD EPYC).", "r²SCAN+rVV10 relaxation of a slab, 5 runs (44 to 140 atoms): 39 to 462 s each on 16 vCPUs (AMD EPYC, Intel Xeon)."]}